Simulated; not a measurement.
{"formula": "U4RhGa12", "space_group": "Im-3m", "property": "altermagnetism and spin splitting", "method": {"name": "r²SCAN", "program": "dft", "known_error": "Its classing of a given order agreed with a second analysis for all 137 antiferromagnets in our tests, so it is as sure as the calculated order and structure."}, "notes": ["These values belong to the calculated collinear order, which may well not be the real one, and another order would have others.", "In the calculated order, spins are opposed in all of the U–U pairs at 4.30 Å and in none at 6.08 Å. The real crystal's pattern can be another.", "The values leave out spin–orbit coupling.", "The remaining notes are on the crystal's structure and ground state.", "A partly filled 5f shell has several states in r²SCAN, and a calculation can end in one that is up to 0.1 eV per atom above the lowest, with another gap and another ranking of the magnetic orders. In our tests, r²SCAN's volumes for metals with moments on uranium ran from 4% too small to 7% too large.", "The moments on uranium are the spins alone, without the orbital moment, which opposes the spin and is usually as large or larger. The real moments on uranium, and their order, may be quite different, and in many such metals they vanish.", "DFT can miss strong correlation in the 5f bands of uranium, so the real states at the Fermi level may be quite different.", "r²SCAN can give a metal moments that are too large, or that the real one lacks, and can choose the wrong order."], "values": {"is_altermagnet": false, "largest_spin_moment_within_a_sphere_μB": 2.3, "best_other_order_less_best_altermagnet_meV_per_magnetic_atom": -22}, "structure": {"cell": {"a": 8.593}, "sites": [["U", "8c", 0.25, 0.25, 0.25], ["Rh", "2a", 0, 0, 0], ["Ga", "12d", 0.25, 0, 0.5], ["Ga", "12e", 0.2905, 0, 0]], "relaxed_in": "r²SCAN", "starting_structure": "a calculated one from the Materials Project"}, "ground_state": {"method": "r²SCAN", "program": "dft", "energy_above_hull_meV_per_atom": 0, "magnetic_order": "antiferromagnetic"}, "notes_on_the_results": {"notes": ["It isn't an altermagnet, since a translation takes one spin's atoms to the other's, which makes the two spins' bands the same at every k-point. Of the orders that were searched, the best altermagnet lies 22 meV per U higher. That compares the best order of each sort on the structure and k-points of the search's rougher runs, and so leaves out what each gains by relaxing."]}}